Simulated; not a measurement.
{"formula": "WMoO6", "space_group": "R3m", "property": "quasiparticle band gap", "method": {"name": "G₀W₀ from r²SCAN, without phonons or spin–orbit coupling, but for the values that name the coupling", "program": "dft", "known_error": "In our tests on 47 oxides of early transition metals, G₀W₀ from r²SCAN was nearly always too wide: by 0.3 eV on average against ten band gaps, and by 1.2 against 37 edges of absorption. With Ti, V or Cr that is probably partly because our basis is incomplete."}, "notes": ["For the gap with spin–orbit coupling, each band edge is moved as the coupling moves it in r²SCAN.", "Excitons absorb light below this gap: by some tens of meV in a covalent semiconductor, by up to several tenths of an eV in an oxide, and by 1 to 4 eV where molecular ions or separate groups, such as NO₂⁻ or VO₄³⁻, hold them.", "The DFT code gives the quasiparticle levels, and our own scripts extrapolate them in plane waves and k-points and interpolate them onto a denser mesh of k-points.", "Coordinates of k are in the reciprocal axes of the conventional cell."], "caution": "Some of these results are doubtful; see the notes after them.", "values": {"band_gap_eV": 3.56, "gap_type": "indirect, but nearly direct", "valence_top_at": "Γ", "conduction_bottom_at": "near k = (0, 0.13, 0.15)", "least_direct_gap_eV": 3.6, "least_direct_gap_at": "near k = (0, 0.12, 0.25)", "numerical_error_eV": 0.06, "quasiparticle_weight_at_valence_top": 0.72, "quasiparticle_weight_at_conduction_bottom": 0.77, "gap_between_the_same_states_in_r²SCAN_eV": 2.34, "gap_between_the_same_states_with_bare_exchange_eV": 11.7, "band_gap_with_spin_orbit_eV": 3.47, "conduction_bottom_with_spin_orbit_at": "near k = (0, 0.17, 0.08)", "least_direct_gap_with_spin_orbit_eV": 3.52}, "structure": {"cell": {"a": 5.403, "c": 13.37}, "sites": [["W", "3a", 0, 0, 0], ["Mo", "3a", 0, 0, 0.4995], ["O", "9b", 0.1656, 0.8344, 0.6045], ["O", "9b", 0.1663, 0.8337, 0.1048]], "relaxed_in": "r²SCAN", "starting_structure": "a calculated one from the Alexandria database"}, "ground_state": {"method": "r²SCAN", "program": "dft", "energy_above_hull_meV_per_atom": 23, "band_gap_eV": 2.35, "band_gap_with_spin_orbit_eV": 2.26, "magnetic_order": "none"}, "notes_on_the_results": {"notes": ["At their nearest, the two edges' k-points lie 0.19 Å⁻¹ apart.", "Other k-points, in another valley or along a flat band, lie so near an edge in energy that whether the gap is direct is too close to tell. Taken at face value, the valence band is 0.03 eV lower at the zone-boundary point k = (0, 0.5, 1) than at Γ.", "On 64 k-points, with the screening and the empty bands cut off at 100 eV, G₀W₀'s gap is an unconverged 3.43 eV. Extrapolating the mesh, from 27 and 64 points, changes that by 0.00 eV. Extrapolating the basis, by runs with harder PAW files and cutoffs of up to 400 eV on a coarser mesh, and by a remainder that is fitted to higher cutoffs in small cells, changes it by +0.13 eV. An edge lies between the mesh's points, where the correction is interpolated. The numerical error is about ±0.06 eV, mostly from the basis.", "The remaining notes are on the crystal's structure and ground state.", "Another structure of this formula, one from our own calculations in space group Pmn2_1, lies 19 meV per atom below the crystal."]}, "run_times": {"this_property": ["G₀W₀@r²SCAN quasiparticle energies with their ground state, 5 runs (8 atoms): from 5 s (4 k-points, 288 bands, 100 eV screening cutoff) to 34 s (4×4×4 k-mesh, 288 bands, 100 eV screening cutoff) on 4 vCPUs (AMD EPYC), summing to 80 s.", "G₀W₀@r²SCAN quasiparticle energies with their ground state (8 atoms, 4 k-points, 2,085 bands, 400 eV screening cutoff): 21 s on 16 vCPUs (AMD EPYC).", "r²SCAN single point with band energies, 2 runs (8 atoms, 108 k-points): 5 s (bands at 5 k-points) and 8 s (bands at 1 k-point) on 4 vCPUs (AMD EPYC).", "r²SCAN+SOC single point with band energies (8 atoms, 108 k-points, with a search for the band edges over many further k-points): 6 s on 16 vCPUs (AMD EPYC).", "Together these used 13 vCPU-minutes."]}}